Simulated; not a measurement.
{"formula": "Sr2ZnSnN", "space_group": "P2_1/m", "property": "electric field gradients and quadrupole couplings", "method": {"name": "r²SCAN+rVV10", "program": "dft", "known_error": "In our tests on 74 crystals, 83 quadrupole couplings of various elements lay typically 10% from the measured ones, and within 25% four times in five, though small ones can be far off."}, "notes": ["The gradients are for atoms at rest. Vzz is the tensor's principal value of largest size. A coupling is the size of eQVzz/h, for the isotope's tabulated quadrupole moment Q (Stone, IAEA, INDC(NDS)-0833, 2021). A site's number counts its element's sites in the structure's order.", "Spin–orbit coupling is left out, which can move the gradients at and beside Sn. In our tests it moved some heavy elements' by next to nothing, and Bi's in Bi₂Se₃ by over half."], "caution": "Some of these results are doubtful; see the notes after them.", "structure": {"cell": {"a": 7.39, "b": 3.879, "c": 9.308, "beta": 109.75}, "sites": [["Sr", "2e", 0.1868, 0.25, 0.3624], ["Sr", "2e", 0.1911, 0.25, 0.9717], ["Zn", "2e", 0.5579, 0.25, 0.7616], ["Sn", "2e", 0.6997, 0.25, 0.3046], ["N", "2e", 0.83, 0.25, 0.835]], "relaxed_in": "r²SCAN+rVV10", "starting_structure": "a calculated one from the Alexandria database"}, "values": {"sites": {"Sr1": {"Vzz_1e21_V_per_m2": 6.32, "asymmetry": 0.02, "isotope": "87Sr", "quadrupole_coupling_size_MHz": 46.6, "highest_NQR_line_MHz": 7.77}, "Sr2": {"Vzz_1e21_V_per_m2": -0.69, "asymmetry": 0.63, "isotope": "87Sr", "quadrupole_coupling_size_MHz": 5.06, "highest_NQR_line_MHz": 0.815}, "Zn": {"Vzz_1e21_V_per_m2": -13.6, "asymmetry": 0.51, "isotope": "67Zn", "quadrupole_coupling_size_MHz": 40.2, "highest_NQR_line_MHz": 11.5}, "Sn": {"Vzz_1e21_V_per_m2": 28.8, "asymmetry": 0.25}, "N": {"Vzz_1e21_V_per_m2": 2.06, "asymmetry": 0.26, "Vzz_axis": "towards a neighbouring Zn", "isotope": "14N", "quadrupole_coupling_size_MHz": 1.02, "highest_NQR_line_MHz": 0.829}}}, "ground_state": {"method": "r²SCAN+rVV10", "program": "dft", "energy_above_hull_meV_per_atom": 30, "magnetic_order": "none"}, "notes_on_the_results": {"notes": ["By Löwdin's projections, N's p orbital along the axis of Vzz holds 1.42 electrons, and the two across it 1.47 each on average. These counts move charge from anions to cations, so they compare only between sites with like neighbours, and to about 0.03 electron. In our tests an imbalance of under 0.2 electron followed the gradient poorly.", "At Sr1, Sr2, Zn and Sn, a coarser mesh of k-points may change the gradient by up to a quarter, or by 0.04 × 10²¹ V/m² where it is small."]}, "run_times": {"this_property": ["r²SCAN+rVV10 single point with electric field gradients, 2 runs (10 atoms): 23 s (770 k-points) and 68 s (1,620 k-points) on 16 vCPUs (AMD EPYC).", "r²SCAN+rVV10 single point (10 atoms, 360 k-points): 18 s on 16 vCPUs (AMD EPYC).", "Together these used 29 vCPU-minutes."]}}